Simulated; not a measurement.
{"formula": "Cs2LiTlBi2", "space_group": "Ibam", "property": "optical response and colour of a metal", "method": {"name": "r²SCAN+rVV10", "program": "dft", "known_error": "In our tests on 21 metals, its reflectance near 633 nm missed the measured one by 4 percentage points in the median, but by 19 to 28 in copper, TiN and AuAl₂, and in an earlier test by 38 in VN."}, "notes": ["The spectrum is that of independent particles, without local fields or spin–orbit coupling. The free electrons' damping isn't calculated, but taken as 0.1 eV. The transitions between bands are smeared by 0.1 eV, and their lifetimes, which would smooth peaks and dips, are left out.", "A reflectance is a flat surface's at normal incidence, and the colour is that of its mirror reflection in daylight. They and ε are means over polarisations. The film is free-standing and has that mean ε, and the sunlight is AM1.5G. The sphere is far smaller than the wavelength, and a value for a range is a mean over photon energy. The dip is the lowest clear local minimum from 390 to 750 nm, and its place is only rough."], "caution": "Some of these results are doubtful; see the notes after them.", "values": {"unscreened_plasma_energy_of_free_electrons_eV": null, "polarisation_of_plasmon_and_onset": "none, as they are those of the mean ε", "lowest_plasmon_eV": null, "interband_onset_eV": 0.53, "reflectance_percent": {"450 nm": 32, "550 nm": 33, "633 nm": 34, "650 nm": 35}, "permittivity_at_633_nm": {"ε1": 5.2, "ε2": 8.6}, "dip_in_reflectance": {"wavelength_nm": 560, "reflectance_percent": 32}, "interband_ε2": {"0.5 eV": 0.75, "0.75 eV": 6.2, "1 eV": 6.7, "1.25 eV": 8.6, "1.5 eV": 16, "2 eV": 8.3, "3 eV": 8.9, "5 eV": 4.8}, "colour_CIELAB": {"L*": 65, "a*": -2, "b*": 0, "C*": 2}, "sunlight_absorbed_by_an_opaque_piece_percent": 63, "daylight_through_a_10_nm_film_percent": 45, "width_of_hyperbolic_range_eV": 0.0, "absorption_of_a_small_sphere_in_water_um2_per_um3": {"400 to 700 nm": 14, "700 to 1350 nm": 4.3}, "mean_interband_ε2_from_800_to_2500_nm": 7.8}, "structure": {"cell": {"a": 7.237, "b": 17.584, "c": 7.331}, "sites": [["Cs", "8j", 0.251, 0.3299, 0], ["Li", "4a", 0, 0, 0.25], ["Tl", "4b", 0.5, 0, 0.25], ["Bi", "8j", 0.2509, 0.0947, 0]], "relaxed_in": "r²SCAN+rVV10", "starting_structure": "a calculated one from the Alexandria database"}, "ground_state": {"method": "r²SCAN+rVV10", "program": "dft", "energy_above_hull_meV_per_atom": 12, "magnetic_order": "none"}, "notes_on_the_results": {"notes": ["In this method it is a semimetal, whose few free carriers depend on how the Fermi level is smeared. Their plasma energy comes out about 0.5 eV (0.6 along a, 0.2 along b and 0.5 along c), which is too rough to count as a value, and the plasmon gets none either.", "Up to 8 eV, the mean ε₂ of the transitions between bands has local peaks of 16 at 1.5 eV and 12 at 3.4 eV. It first reaches 1 at 0.53 eV.", "At 633 nm, by axis, ε is 5.8 + 9.4i along a, 7.2 + 5.6i along b and 2.7 + 11i along c. Depending on the polarisation, it reflects 35% along a, 28% along b and 40% along c, a contrast of 12 points.", "The absorption of a small sphere of it in water has no strong, clear peak between 0.5 and 5 eV, but rises to 110 μm² per μm³ by 5 eV. The sphere's plasmon needs ε₁ near −3.5 and a small ε₂.", "From 3.73 eV to 4.05 eV, ε₁ is negative for one polarisation and positive for another, and that is the widest of several such stretches. But to count as hyperbolic it has to be larger in size than ε₂ in both, and no such range is 0.05 eV wide. Within that stretch it comes nearest at 3.89 eV, where ε is 1.1 + 9.0i along a, 2.1 + 12i along b and −1.5 + 9.1i along c.", "The remaining notes are on the crystal's structure and ground state.", "The ground state's bands, in r²SCAN+rVV10, touch or overlap only slightly, and that functional can close a real gap.", "Spin–orbit coupling takes the ground state's density of states at the Fermi level from 0.06 to 0.26 per eV per atom."]}, "run_times": {"this_property": ["r²SCAN+rVV10 single point with independent-particle optics (12 atoms, 147 k-points, 187 bands, k·p interpolation between the k-points): 88 s on 16 vCPUs (Intel Xeon)."]}}